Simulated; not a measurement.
{"material": "amorphous Hf₆₇Y₃₃ oxynitride with 28% N", "nominal_atomic_percent": {"Hf": 25.67, "N": 17.27, "O": 44.41, "Y": 12.65}, "how_its_cells_were_made": "The learned potential PET-MAD-S 1.6 cooled 6 melts of about 100 atoms (starting temperature 4200 to 4500 K) at 92 to 880 K/ps, with its pressure corrected to DFT's, to 45% of their starting temperature, and then to 300 K in a few ps. VASP, in r²SCAN+rVV10 without spin, then relaxed each glass's atoms and volume at 0 K. Springs kept the hot anions from pairing. So fast a quench leaves more disorder than a real glass has, and the composition may really crystallise or unmix.", "cells": 6, "density": {"method": "The volume that VASP's r²SCAN+rVV10 gave after the learned potential's quench.", "known_error": "It was 4% from the measured density (root mean square) in 45 oxide glasses and dense films.", "g_per_cm3": 8.17}, "thermal_conductivity": {"method": "Calculated by the harmonic theory of Allen and Feldman, in r²SCAN+rVV10 without spin, by our plane-wave PAW DFT code. That relaxed each cell's atoms again at its volume, to 0.003 eV/Å, and found its force constants by perturbation theory, at 500 eV and Γ. They were interpolated to 4×4×4 wavevectors, with the long-ranged forces of the Born charges. A mode's diffusivity sums its couplings to the others by the heat flux, and we gave that sum's delta function a Gaussian's standard deviation of 1 to 1.1 meV, which is four spacings of the lower half of the modes. The modes have Bose–Einstein statistics, and the structure is frozen at every temperature. Anharmonicity, the long free paths of sound waves, any electrons' heat and a film's interfaces are left out.", "known_error": "It usually reads low, and it failed its check on films. For about 55 bulk oxide glasses at room temperature, it gave a median 0.8 of the measured value, and 0.65 to 1.1 for eight in ten. About a quarter of those were measured as diffusivities, which we multiplied by our own heat capacities. For 19 oxide and nitride films the median was 0.8 too, but that range was 0.5 to 1.6, and it predicted the changes between one laboratory's films no better than assuming none. In–Zn and In–Ga–Zn oxides read 0.45 to 0.75, and no oxide of Hf or Zr could be checked. Other temperatures are nearly unchecked, and the cold values can be much lower still, as Si₃N₄'s was at 100 K.", "numerical_tests": "In tests on three to fourteen oxide cells each, other k-points, a higher cutoff or HSE06 moved the value at 300 K by under 2%. Twice the atoms moved Al₂O₃'s by 2%, and SiO₂'s by −1 ± 8%. VASP's force constants, with our own sum, agreed within 3% in two cells.", "cautions": ["Some of these results are doubtful; see the notes after them."], "at_300_k_w_per_m_k": 0.799, "its_standard_error_over_the_cells": 0.01, "by_cell_at_300_k_w_per_m_k": {"1": 0.754, "2": 0.819, "3": 0.821, "4": 0.809, "5": 0.758, "6": 0.831}, "thermal_diffusivity_at_300_k_mm2_per_s": 0.338, "by_temperature_w_per_m_k": {"100 K": 0.417, "150 K": 0.562, "200 K": 0.669, "250 K": 0.745, "300 K": 0.799, "400 K": 0.865, "500 K": 0.902, "600 K": 0.923}, "notes_on_the_results": {"cautions": ["In cells 1, 4 and 5, the Bragg reflections are near or over our limit for a glass, so there may be some crystalline order.", "In cell 4, some interpolated modes away from Γ are imaginary, and are left out."]}}, "minimum_thermal_conductivity": {"method": "Cahill and Pohl's formula, for comparison, with the speeds of sound from Voigt's averages of VASP's r²SCAN+rVV10 elastic constants. For those a learned potential proposed how the ions follow a strain.", "known_error": "For about 75 oxides and nitrides, the value at 300 K was a median 1.0 times the measured one, and 0.7 to 1.6 for eight in ten. Such cells' Young's moduli average about a fifth under the measured ones, so the speeds are probably a tenth low.", "longitudinal_and_transverse_speeds_km_per_s": [4.84, 2.52], "at_300_k_w_per_m_k": 0.88, "at_high_temperature_w_per_m_k": 0.97}, "thermodynamics": {"method": "Our harmonic sums over the same r²SCAN+rVV10 modes of our DFT code, at constant volume.", "known_error": "They weren't checked against measurements. They leave out anharmonicity, expansion, the glass transition and the configurational entropy.", "heat_capacity_j_per_g_k": {"100 K": 0.127, "150 K": 0.186, "200 K": 0.232, "250 K": 0.265, "300 K": 0.29, "400 K": 0.32, "500 K": 0.337, "600 K": 0.348}, "vibrational_entropy_at_300_k_j_per_k_and_mole_of_atoms": 21.2, "zero_point_energy_mev_per_atom": 64.5}, "vibrations": {"method": "Our sums over the same harmonic r²SCAN+rVV10 modes and Allen–Feldman diffusivities of our DFT code, with the cells pooled. A participation ratio is 1 where all atoms share a mode's energy equally.", "known_error": "They weren't checked against measurements. In four cells of various glasses, VASP's wavenumbers agreed within about 5 cm⁻¹ (root mean square). So small a cell describes the lowest band poorly, and overstates a localised mode's participation ratio.", "columns": ["per cent of the modes", "their mean diffusivity in mm²/s", "per cent of the conductivity at 300 K", "their mean participation ratio at Γ", "per cent of the infrared intensity at Γ, by the Born charges of every cell"], "by_wavenumber_per_cm": {"0 to 50": [1.9, 0.851, 6.2, 0.2, 0.2], "50 to 100": [8.7, 0.49, 16.1, 0.26, 0.8], "100 to 150": [11.4, 0.401, 17.0, 0.28, 1.6], "150 to 200": [9.8, 0.358, 12.6, 0.32, 2.7], "200 to 250": [8.6, 0.264, 7.9, 0.33, 5.1], "250 to 300": [6.8, 0.22, 5.0, 0.31, 12.0], "300 to 350": [6.7, 0.284, 6.0, 0.3, 16.2], "350 to 400": [6.8, 0.301, 6.0, 0.29, 16.7], "400 to 450": [7.1, 0.3, 5.8, 0.3, 12.6], "450 to 500": [6.8, 0.296, 5.1, 0.29, 9.3], "500 to 550": [6.4, 0.283, 4.2, 0.28, 7.5], "550 to 600": [5.5, 0.272, 3.1, 0.27, 5.5], "600 to 650": [4.1, 0.279, 2.2, 0.24, 3.9], "650 to 700": [3.2, 0.276, 1.5, 0.22, 1.7], "700 to 750": [3.0, 0.194, 0.9, 0.15, 1.6], "750 to 800": [2.1, 0.131, 0.4, 0.1, 1.3], "800 to 850": [1.0, 0.054, 0.1, 0.04, 0.7], "850 to 900": [0.4, 0.034, 0.0, 0.02, 0.6]}}, "dielectric_response": {"method": "Perturbation theory in r²SCAN+rVV10 by our DFT code, on a shifted 2×2×2 mesh, with the ions' part from the harmonic modes at Γ. One soft mode can dominate that part in a cell, so these are medians over every cell.", "known_error": "These weren't themselves checked against measurements. In 356 oxide cells both constants were a median 2% above those of a method in VASP, whose static constant erred by about 25% against measured oxides. That one was 1.6 to 1.8 times too high for five of nine films with much La or Zr, and only 0.4 to 0.6 of the four highest measured constants, those of Nb₂O₅, SrTa₂O₆, LaLuO₃ and a bismuth borate.", "electronic_dielectric_constant": 5.04, "static_dielectric_constant": 22.4, "mean_born_charges_e": {"Hf": 4.72, "N": -3.18, "O": -2.59, "Y": 3.88}}, "notes_on_the_results": {"remarks": ["2 of the 6 melts showed Bragg peaks at first, and ended amorphous only when cooled again, faster."]}, "run_times": ["r²SCAN+rVV10 relaxation, perturbation theory with a field and Allen–Feldman sums in our DFT code, 6 runs (99 to 102 atoms): 814 to 1,099 s each on 16 vCPUs (AMD EPYC)."]}